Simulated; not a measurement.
{"formula": "CoCl2·4H2O", "space_group": "P2_1/c", "property": "altermagnetism and spin splitting", "method": {"name": "r²SCAN+U+rVV10 (U = 2.3 eV on Co)", "program": "dft", "known_error": "Its classing of a given order agreed with a second analysis for all 137 antiferromagnets in our tests, so it is as sure as the calculated order and structure."}, "notes": ["These values belong to the calculated collinear order, which may well not be the real one, and another order would have others.", "The remaining notes are on the crystal's structure and ground state.", "In our tests on oxides, the gap in r²SCAN with a U missed measured ones by 0.5 eV on average, and was about as often too wide as too narrow.", "r²SCAN+U+rVV10 can choose the wrong magnetic order, or give one to a crystal that really has none."], "caution": "Some of these results are doubtful; see the notes after them.", "values": {"is_altermagnet": false, "largest_spin_moment_within_a_sphere_μB": 2.62, "best_other_order_less_best_altermagnet_meV_per_magnetic_atom": -0.4}, "structure": {"cell": {"a": 5.943, "b": 9.098, "c": 11.502, "beta": 110.18}, "sites": [["Co", "4e", 0.2484, 0.1679, 0.238], ["O", "4e", 0.036, 0.6188, 0.1948], ["O", "4e", 0.1696, 0.527, 0.6392], ["O", "4e", 0.4941, 0.0343, 0.3704], ["O", "4e", 0.4869, 0.7261, 0.3352], ["H", "4e", -0.0014, 0.1557, 0.3899], ["H", "4e", 0.0095, 0.5658, 0.5978], ["H", "4e", 0.0516, 0.5126, 0.1856], ["H", "4e", 0.2839, 0.5764, 0.6086], ["H", "4e", 0.3243, 0.6902, 0.289], ["H", "4e", 0.3745, 0.5648, 0.0565], ["H", "4e", 0.4766, 0.1933, 0.0789], ["H", "4e", 0.4958, 0.0714, 0.642], ["Cl", "4e", 0.0325, 0.6925, 0.9306], ["Cl", "4e", 0.3519, 0.1348, 0.8877]], "relaxed_in": "r²SCAN+U+rVV10 (U = 2.3 eV on Co)", "starting_structure": "a calculated one from the Materials Project"}, "ground_state": {"method": "r²SCAN+U+rVV10", "program": "dft", "energy_above_hull_meV_per_atom": 0, "magnetic_order": "antiferromagnetic", "kind_of_order_is_decided_in_this_method": false}, "notes_on_the_results": {"notes": ["In the calculated order, spins are parallel out to 5.48 Å, and opposed in half of the Co–Co pairs at 5.94 Å and in all at 6.07 Å. The real crystal's pattern can be another.", "It isn't an altermagnet, since an inversion takes one spin's atoms to the other's, which makes the two spins' bands the same at every k-point. Of the orders that were searched, the best altermagnet lies within 0.5 meV per Co of it, which is too close to rank. That compares the best order of each sort on the structure and k-points of the search's rougher runs, and so leaves out what each gains by relaxing.", "The remaining notes are on the crystal's structure and ground state.", "The magnetic order is undecided, since the lowest states are too close to rank with confidence."]}}